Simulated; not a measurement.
{"formula": "Rb3AgF8", "space_group": "P6_3mc", "property": "relaxed structure and formation energy", "method": {"name": "r²SCAN", "program": "dft", "known_error": "On oxides and halides in our tests, it missed measured formation enthalpies by 0.07 eV per atom and volumes by 1% on average. Its competing phases and elements may have used any of our builds. Put on one zero, their energies agreed within 0.13 meV per atom in nine of ten, but about one magnetic run in fifty ended in another state."}, "notes": ["A learned potential took the relaxation's first steps, and DFT finished it. No distortion of lower symmetry was looked for, except any that an order of spins or orbitals brings, so the crystal may be unstable against one.", "The hull is built from a list of measured and predicted phases of these elements, in the same method. Most of those were relaxed by a learned potential and then loosely by DFT, which in a few left the potential's cell as it was.", "In our tests the cohesive energies of 22 transition metals missed by 0.4 eV per atom on average, and a compound carries its elements' errors in proportion.", "A label such as F1 counts that element's sites, in the structure's order.", "The formation energy is relative to bcc Rb, fcc Ag and F₂ molecules.", "Our list of phases has no other structure of this formula, so none was compared.", "Without a U, r²SCAN can turn an insulating oxide or halide with moments into a metal.", "r²SCAN can give a metal moments that are too large, or that the real one lacks, and can choose the wrong order."], "caution": "Some of these results are doubtful; see the notes after them.", "structure": {"cell": {"a": 8.306, "c": 7.196}, "sites": [["Rb", "6c", 0.1546, 0.8454, 0], ["Ag", "2b", "1/3", "2/3", 0.4641], ["F", "2a", 0, 0, 0.2532], ["F", "2b", "1/3", "2/3", 0.949], ["F", "6c", 0.2201, 0.7799, 0.6088], ["F", "6c", 0.4443, 0.5557, 0.3139]], "relaxed_in": "r²SCAN", "before_relaxation": {"source": "a calculated one from the Alexandria database", "space_group": "P6_3mc", "cell": {"a": 8.454, "c": 7.458}, "sites": [["Rb", "6c", 0.1562, 0.8438, 0], ["Ag", "2b", "1/3", "2/3", 0.4707], ["F", "2a", 0, 0, 0.2529], ["F", "2b", "1/3", "2/3", 0.9619], ["F", "6c", 0.2183, 0.7817, 0.613], ["F", "6c", 0.4453, 0.5547, 0.3218]]}}, "values": {"formation_energy_eV_per_atom": -1.957, "energy_above_hull_meV_per_atom": 68, "cohesive_energy_eV_per_atom": 2.97, "band_gap_eV": 0.0, "states_at_fermi_level_per_eV_per_atom": 0.85, "unenhanced_sommerfeld_coefficient_mJ_per_K2_per_mol_of_atoms": 2.0, "density_g_per_cm3": 3.99, "volume_Å3_per_atom": 17.92, "magnetic_order": "ferrimagnetic", "kind_of_order_is_decided_in_this_method": false, "net_moment_μB_per_formula_unit": 0.0, "dimensions_of_bonding": 3, "is_polar": true, "nearest_neighbours_Å": {"Ag–F": 1.93, "Rb–F": 2.6}, "neighbours": {"Rb": "10 F at 2.60 to 3.23 Å", "Ag": "6 F at 1.93 Å [AgF₆ octahedron, angles 87 to 94°]", "F1": "6 Rb (3 at 2.85 and 3 at 2.88 Å)", "F2": "3 Rb at 2.60 Å", "F3": "1 Ag at 1.93 Å and 3 Rb (2 at 2.92 and 1 at 2.97 Å)", "F4": "1 Ag at 1.93 Å and 4 Rb (2 at 3.19 and 2 at 3.23 Å)"}, "shortest_distances_of_other_pairs_Å": {"Rb–Rb": 3.85}, "lowest_mixture_of_other_formulas": [{"formula": "Rb2AgF6", "space_group": "C2/m", "share_of_atoms": 0.75, "formation_energy_eV_per_atom": -2.02, "structure_is_from": "OQMD"}, {"formula": "RbF2", "space_group": "I4/mmm", "share_of_atoms": 0.25, "formation_energy_eV_per_atom": -2.038, "structure_is_from": "Alexandria"}], "energy_above_that_mixture_meV_per_atom": 68}, "notes_on_the_results": {"notes": ["The states at the Fermi level are averaged over about 0.1 eV. Its bands overlap so little that this average may be what gives it most of them, so they and the Sommerfeld coefficient are only rough.", "Another order lies about as low in the rougher runs, and the net moment is small, so the kind of order isn't decided.", "The relaxed crystal is itself among the listed phases, one from Alexandria.", "A distortion to a lower symmetry strains the crystal by up to 0.3% and shifts atoms by up to 0.06 Å, which is averaged out in the structure that is given.", "Any gap is under 0.05 eV, as the valence and conduction bands touch or nearly do. They are at most 0.01 eV apart."]}, "run_times": {"relaxation_and_ground_state": ["The learned potential PET-MAD, first guess at the structure, which DFT may not use (24 atoms): 15 s on 4 vCPUs (AMD EPYC).", "r²SCAN single point, 3 runs (24 atoms): from 28 s (4×4×4 k-mesh, light settings) to 71 s (4×4×4 k-mesh, spin-polarised, light settings) on 4 vCPUs (Intel Xeon), summing to 2.6 min.", "r²SCAN single point, 13 runs (spin-polarised): from 26 s (24 atoms, 4×4×4 k-mesh, light settings) to 5.9 min (48 atoms, 144 k-points) on 16 vCPUs (Intel Xeon), summing to 27 min.", "r²SCAN relaxation, 4 runs (spin-polarised): from 1.7 min (24 atoms, 150 k-points, 5 steps) to 6.8 min (48 atoms, 144 k-points, 6 steps) on 16 vCPUs (Intel Xeon), summing to 14 min.", "r²SCAN single point with band energies, 2 runs (24 atoms, 216 k-points, spin-polarised): 92 s (bands at 4 k-points) and 3.1 min (bands at 114 k-points) on 16 vCPUs (Intel Xeon).", "Together these used 13 vCPU-hours."]}}